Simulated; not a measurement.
{"formula": "KHgCoCl6", "space_group": "C2", "property": "one free layer's structure and bands, and the energy to peel it off the crystal", "method": {"name": "r²SCAN+U+rVV10 (U = 2.3 eV on Co), with HSE06 for the gap that is marked so", "program": "dft", "known_error": "Layers with moments or a Hubbard U are all but untested against measurement, and in our tests of r²SCAN+rVV10 on others its exfoliation energies lay within the wide scatter of measurements for three crystals and 35% under the one measurement for a fourth, the gaps of 11 monolayers were on average a fifth narrower than tunnelling spectra give on a substrate (which itself narrows them), and the ionisation energies of three dichalcogenides were within 0.15 eV of the usual values on a substrate, so that with the narrow gaps their affinities came out 0.4 to 0.6 eV too large, while wide-gap BN's ionisation energy was 1.5 eV too small. Those tests were all without HSE06."}, "notes": ["Energies are for each Å² that the layer has in the crystal.", "A layer's two faces differ, and the crystal's layers all point one way, so the free layer's energy includes that of the field across it, which the crystal lacks.", "The gap is called direct or indirect in the zone of the layer's magnetic cell.", "Here k is in the reciprocal vectors of the layer's cell.", "The layer is polar, so its ionisation energies and affinities are for its lower face and then its upper one, by the heights in its structure.", "The layer's gap and levels depend on the Hubbard U, and on the program: in our tests on three such layers, two programs' gaps differed by 0.03 to 0.5 eV.", "The layer's other figures leave out spin–orbit coupling.", "The free layer keeps the order of spins that it has within the crystal, and no other was tried.", "The layer was relaxed with about 14 Å of vacuum between its images, keeping its symmetry, and wasn't tested for distortions or unstable vibrations. Its cell is converged to about 0.3% by its stress, with any steps made between relaxations in fixed cells.", "The space group and the ground state are the bulk crystal's, as are the sizes of the errors in the later notes, though their warnings about the method hold for the layer too.", "The remaining notes are on the crystal's structure and ground state.", "In our tests on five chlorides and bromides, the gap in r²SCAN with a U was up to 1.5 eV too narrow.", "r²SCAN+U+rVV10 can choose the wrong magnetic order, or give one to a crystal that really has none."], "caution": "Some of these results are doubtful; see the notes after them.", "values": {"exfoliation_energy_meV_per_Å2": 11.3, "exfoliation_energy_meV_per_atom": 43, "layer_band_gap_eV": 1.53, "layer_gap_is_direct": null, "layer_least_direct_gap_eV": 1.54, "layer_least_direct_gap_at": "k = (0.5, −0.5)", "layer_band_gap_hse06_eV": 2.53, "layer_band_gap_with_spin_orbit_eV": 1.48, "layer_ionisation_energy_eV": [7.56, 7.93], "layer_electron_affinity_eV": [6.03, 6.39], "layer_step_in_vacuum_level_eV": 0.36, "layer_magnetic_order": "antiferromagnetic", "layer_thickness_between_outermost_nuclei_Å": 5.38, "layer_strain_when_freed_percent": {"least": -6.7, "greatest": 1.7}, "layer_spacing_in_the_crystal_Å": 7.87, "shortest_contact_between_layers_Å": 3.28}, "structure": {"free_layer": {"layer_group_in_its_standard_setting": "p112", "cell": {"a": 4.799, "b": 13.623, "gamma": 93.05}, "columns": ["element", "x", "y", "height_Å", "moment_within_its_sphere_μB"], "atoms": [["K", 0.0, 0.5, 0.09, 0.0], ["K", 0.5, 0.0, 0.09, 0.0], ["Hg", 0.25, 0.25, -2.488, 0.0], ["Hg", 0.75, 0.75, -2.488, 0.0], ["Co", 0.25, 0.25, 1.601, -2.84], ["Co", 0.75, 0.75, 1.601, 2.84], ["Cl", 0.0512, 0.6253, -2.69, 0.01], ["Cl", 0.4488, 0.8747, -2.69, 0.01], ["Cl", 0.5512, 0.1253, -2.69, -0.01], ["Cl", 0.9488, 0.3747, -2.69, -0.01], ["Cl", 0.0169, 0.1536, 0.107, -0.13], ["Cl", 0.4831, 0.3464, 0.107, -0.13], ["Cl", 0.5169, 0.6536, 0.107, 0.13], ["Cl", 0.9831, 0.8464, 0.107, 0.13], ["Cl", 0.0181, 0.3528, 2.69, -0.21], ["Cl", 0.4819, 0.1472, 2.69, -0.21], ["Cl", 0.5181, 0.8528, 2.69, 0.21], ["Cl", 0.9819, 0.6472, 2.69, 0.21]], "relaxed_in": "r²SCAN+U+rVV10 (U = 2.3 eV on Co)"}, "bulk_crystal": {"cell": {"a": 5.129, "b": 15.742, "c": 6.99, "beta": 106.19}, "sites": [["K", "2a", 0, 0, 0], ["Hg", "2b", 0, 0.3332, 0.5], ["Co", "2b", 0, 0.592, 0.5], ["Cl", "4c", 0.1266, 0.5026, 0.296], ["Cl", "4c", 0.1004, 0.8286, 0.25], ["Cl", "4c", 0.1645, 0.1587, 0.304]], "relaxed_in": "r²SCAN+U+rVV10 (U = 2.3 eV on Co)", "starting_structure": "a calculated one from the Alexandria database"}}, "ground_state": {"method": "r²SCAN+U+rVV10", "program": "dft", "energy_above_hull_meV_per_atom": 89, "magnetic_order": "antiferromagnetic"}, "notes_on_the_results": {"notes": ["The layer's gap comes out indirect, with its valence top at k = (0.5, −0.5) and its conduction bottom at Γ, but by under 0.1 eV, too little for the method to settle.", "In HSE06, by the DFT code, at the same positions and without spin–orbit coupling or a dipole correction, the layer's gap is 2.53 eV. The crystal's gap in HSE06 is 2.32 eV.", "In the DFT code's r²SCAN+U+rVV10, with no dipole correction, the layer's gap is 1.48 eV with spin–orbit coupling and 1.51 eV without. The run with the coupling was started with the spins along the layer's normal.", "The cell given is the layer's magnetic one, with 2 times the area of its chemical cell.", "Its electrons with a Hubbard U keep the orbitals that they fill in the crystal.", "The shortest contact between the crystal's layers is Hg–Cl, which may be partly a chemical bond, unlike those in the van der Waals crystals of our tests."]}, "run_times": {"this_property": ["r²SCAN+U+rVV10 single point, 9 runs (18 atoms, spin-polarised): from 11 s to 54 s (both of those: 40 k-points) on 16 vCPUs, summing to 5.1 min.", "r²SCAN+U+rVV10 relaxation in a fixed cell, 8 runs (18 atoms, 10 k-points, spin-polarised, cell with vacuum): from 47 s (5 steps) to 81 s (6 steps) on 16 vCPUs (Intel Xeon), summing to 8.2 min.", "r²SCAN+U+rVV10 single point with band energies, 5 runs (18 atoms, spin-polarised, cell with vacuum): from 51 s (10 k-points, bands at 34 k-points) to 3.0 min (10 k-points, bands at 37 k-points) on 16 vCPUs, summing to 9.1 min.", "HSE06 single point with band energies (18 atoms, 4 k-points, bands at 3 k-points, spin-polarised, cell with vacuum): 49 s on 32 vCPUs (Intel Xeon).", "HSE06 single point (18 atoms, 16 k-points, spin-polarised): 57 s on 32 vCPUs (Intel Xeon).", "r²SCAN+U+rVV10+SOC single point with band energies (18 atoms, 6 k-points, bands at 12 k-points, cell with vacuum): 1.9 min on 16 vCPUs (Intel Xeon).", "Together these used 7.4 vCPU-hours."]}}